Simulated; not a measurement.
{"formula": "La3MnGa3Ge2", "space_group": "P-62m", "property": "relaxed structure and formation energy", "method": {"name": "r²SCAN", "program": "dft", "known_error": "On magnetic metals in our tests, it missed measured formation enthalpies by 0.08 eV per atom and volumes by 2% on average. Its competing phases and elements may have used any of our builds. Put on one zero, their energies agreed within 0.13 meV per atom in nine of ten, but about one magnetic run in fifty ended in another state."}, "notes": ["A learned potential took the relaxation's first steps, and DFT finished it. No distortion of lower symmetry was looked for, except any that an order of spins or orbitals brings, so the crystal may be unstable against one.", "The hull is built from a list of measured and predicted phases of these elements, in the same method. Most of those were relaxed by a learned potential and then loosely by DFT, which in a few left the potential's cell as it was.", "In our tests the cohesive energies of 22 transition metals missed by 0.4 eV per atom on average, and a compound carries its elements' errors in proportion.", "The states at the Fermi level are averaged over about 0.1 eV.", "Our list of phases has no other structure of this formula, so none was compared.", "r²SCAN can give a metal moments that are too large, or that the real one lacks, and can choose the wrong order."], "structure": {"cell": {"a": 7.356, "c": 4.364}, "sites": [["La", "3f", 0.408, 0, 0], ["Mn", "1a", 0, 0, 0], ["Ga", "3g", 0.7703, 0, 0.5], ["Ge", "2d", "1/3", "2/3", 0.5]], "relaxed_in": "r²SCAN", "before_relaxation": {"source": "a calculated one from the Alexandria database", "space_group": "P-62m", "cell": {"a": 7.329, "c": 4.379}, "sites": [["La", "3f", 0.4068, 0, 0], ["Mn", "1a", 0, 0, 0], ["Ga", "3g", 0.7724, 0, 0.5], ["Ge", "2d", "1/3", "2/3", 0.5]]}}, "values": {"formation_energy_eV_per_atom": -0.687, "energy_above_hull_meV_per_atom": 118, "cohesive_energy_eV_per_atom": 4.17, "band_gap_eV": 0.0, "states_at_fermi_level_per_eV_per_atom": 0.35, "unenhanced_sommerfeld_coefficient_mJ_per_K2_per_mol_of_atoms": 0.82, "density_g_per_cm3": 6.71, "volume_Å3_per_atom": 22.72, "magnetic_order": "antiferromagnetic", "kind_of_order_is_decided_in_this_method": true, "net_moment_μB_per_formula_unit": 0.0, "dimensions_of_bonding": 3, "is_polar": false, "nearest_neighbours_Å": {"Mn–Ga": 2.76, "Ga–Ge": 2.91, "La–Mn": 3.0}, "neighbours": {"La": "1 Mn at 3.00 Å, 4 Ge at 3.12 Å, 6 Ga (4 at 3.40 and 2 at 3.44 Å) and 4 La at 3.86 Å", "Mn": "6 Ga at 2.76 Å and 3 La at 3.00 Å", "Ga": "2 Mn at 2.76 Å, 2 Ge at 2.91 Å, 2 Ga at 2.93 Å and 6 La (4 at 3.40 and 2 at 3.44 Å)", "Ge": "3 Ga at 2.91 Å and 6 La at 3.12 Å"}, "lowest_mixture_of_other_formulas": [{"formula": "LaGa2", "space_group": "P6/mmm", "share_of_atoms": 0.3, "formation_energy_eV_per_atom": -0.819, "structure_is_from": "the Materials Project"}, {"formula": "LaMn2Ge2", "space_group": "I4/mmm", "share_of_atoms": 0.278, "formation_energy_eV_per_atom": -0.653, "structure_is_from": "the Materials Project"}, {"formula": "La2Ga3Ge", "space_group": "Pmm2", "share_of_atoms": 0.267, "formation_energy_eV_per_atom": -0.85, "structure_is_from": "Alexandria"}, {"formula": "La4Ge3", "space_group": "I-43d", "share_of_atoms": 0.156, "formation_energy_eV_per_atom": -0.974, "structure_is_by_analogy": true}], "energy_above_that_mixture_meV_per_atom": 118}, "notes_on_the_results": {"notes": ["The formation energy is relative to double hcp La, antiferromagnetic δ-Mn (lower in r²SCAN than its usual form), α-Ga and diamond Ge."]}, "run_times": {"relaxation_and_ground_state": ["The learned potential PET-OMat, first guess at the structure, which DFT may not use (9 atoms): 8 s on 4 vCPUs (AMD EPYC).", "r²SCAN single point, 6 runs (9 atoms, spin-polarised): from 33 s (243 k-points, light settings) to 62 s (539 k-points) on 4 vCPUs (Intel Xeon), summing to 4.2 min.", "r²SCAN single point, 4 runs (18 atoms, spin-polarised): from 15 s (135 k-points, light settings) to 41 s (294 k-points) on 16 vCPUs (Intel Xeon), summing to 1.8 min.", "r²SCAN relaxation, 2 runs (spin-polarised, 5 steps): 26 s (9 atoms, 225 k-points) and 51 s (18 atoms, 5×5×5 k-mesh) on 16 vCPUs (Intel Xeon).", "r²SCAN single point with band energies (18 atoms, 294 k-points, bands at 72 k-points, spin-polarised): 2.9 min on 16 vCPUs (Intel Xeon).", "Together these used 1.9 vCPU-hours."]}}